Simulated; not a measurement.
{"formula": "V3O5F", "space_group": "Pm", "property": "electric field gradients and quadrupole couplings", "method": {"name": "r²SCAN+U (U = 1 eV on V)", "program": "dft", "known_error": "In our tests on 74 crystals, none a known magnet or with a U, 83 quadrupole couplings lay typically 10% from the measured ones, but small ones can be far off, and in four salts with nearly degenerate d orbitals Fe's Mössbauer splittings were mostly 1.6 to 3 times too large."}, "notes": ["The gradients are for atoms at rest. Vzz is the tensor's principal value of largest size. A coupling is the size of eQVzz/h, for the isotope's tabulated quadrupole moment Q (Stone, IAEA, INDC(NDS)-0833, 2021). A site's number counts its element's sites in the structure's order.", "The gradients are those of the magnetic state, whose order, uneven filling of the orbitals or slight distortion can give a site a gradient or an asymmetry that the structure's symmetry forbids. Where it makes a site's atoms differ, the largest is given. An NQR line leaves out the hyperfine field of that order, which would split it.", "The remaining notes are on the crystal's structure and ground state.", "In our tests on oxides, the gap in r²SCAN with a U missed measured ones by 0.5 eV on average, and was about as often too wide as too narrow.", "r²SCAN+U can choose the wrong magnetic order, or give one to a crystal that really has none."], "caution": "Some of these results are doubtful; see the notes after them.", "structure": {"cell": {"a": 6.362, "b": 3.003, "c": 10.106, "beta": 108.27}, "sites": [["V", "1a", 0, 0, 0], ["V", "1a", 0.326, 0, 0.6525], ["V", "1a", 0.6417, 0, 0.3007], ["V", "1b", 0.1564, 0.5, 0.3266], ["V", "1b", 0.4567, 0.5, 0.9766], ["V", "1b", 0.8349, 0.5, 0.6733], ["O", "1a", 0.073, 0, 0.1976], ["O", "1a", 0.2079, 0, 0.4586], ["O", "1a", 0.4118, 0, 0.8479], ["O", "1a", 0.55, 0, 0.1202], ["O", "1a", 0.8731, 0, 0.7928], ["O", "1b", 0.1033, 0.5, 0.6563], ["O", "1b", 0.1799, 0.5, 0.9929], ["O", "1b", 0.4452, 0.5, 0.3243], ["O", "1b", 0.515, 0.5, 0.6511], ["O", "1b", 0.8413, 0.5, 0.3273], ["F", "1a", 0.7446, 0, 0.5274], ["F", "1b", 0.7803, 0.5, 0.9926]], "relaxed_in": "r²SCAN+U (U = 1 eV on V)", "starting_structure": "a calculated one from the Materials Project"}, "values": {"sites": {"V1": {"Vzz_1e21_V_per_m2": -7.07, "asymmetry": 0.76, "Vzz_axis": "along b", "isotope": "51V", "quadrupole_coupling_size_MHz": 8.89, "highest_NQR_line_MHz": 1.79}, "V2": {"Vzz_1e21_V_per_m2": -1.21, "asymmetry": 0.46, "Vzz_axis": "along a", "isotope": "51V", "quadrupole_coupling_size_MHz": 1.52, "highest_NQR_line_MHz": 0.318}, "V3": {"Vzz_1e21_V_per_m2": 9.58, "asymmetry": 0.15, "Vzz_axis": "towards a neighbouring O", "isotope": "51V", "quadrupole_coupling_size_MHz": 12.0, "highest_NQR_line_MHz": 2.57}, "V4": {"Vzz_1e21_V_per_m2": 7.23, "asymmetry": 0.28, "Vzz_axis": "along a (towards a neighbouring O)", "isotope": "51V", "quadrupole_coupling_size_MHz": 9.09, "highest_NQR_line_MHz": 1.93}, "V5": {"Vzz_1e21_V_per_m2": -5.94, "asymmetry": 0.1, "Vzz_axis": "along b", "isotope": "51V", "quadrupole_coupling_size_MHz": 7.46, "highest_NQR_line_MHz": 1.6}, "V6": {"Vzz_1e21_V_per_m2": 0.82, "asymmetry": 0.93, "Vzz_axis": "at 35° to its shortest bond (to O)", "isotope": "51V", "quadrupole_coupling_size_MHz": 1.03, "highest_NQR_line_MHz": 0.201}, "O1": {"Vzz_1e21_V_per_m2": -1.95, "asymmetry": 0.12, "isotope": "17O", "quadrupole_coupling_size_MHz": 1.2, "highest_NQR_line_MHz": 0.36}, "O2": {"Vzz_1e21_V_per_m2": -2.3, "asymmetry": 0.11, "isotope": "17O", "quadrupole_coupling_size_MHz": 1.42, "highest_NQR_line_MHz": 0.425}, "O3": {"Vzz_1e21_V_per_m2": -1.48, "asymmetry": 0.75, "isotope": "17O", "quadrupole_coupling_size_MHz": 0.918, "highest_NQR_line_MHz": 0.253}, "O4": {"Vzz_1e21_V_per_m2": -1.97, "asymmetry": 0.97, "isotope": "17O", "quadrupole_coupling_size_MHz": 1.22, "highest_NQR_line_MHz": 0.325}, "O5": {"Vzz_1e21_V_per_m2": -2.78, "asymmetry": 0.55, "isotope": "17O", "quadrupole_coupling_size_MHz": 1.72, "highest_NQR_line_MHz": 0.489}, "O6": {"Vzz_1e21_V_per_m2": -2.8, "asymmetry": 0.38, "isotope": "17O", "quadrupole_coupling_size_MHz": 1.73, "highest_NQR_line_MHz": 0.506}, "O7": {"Vzz_1e21_V_per_m2": -1.08, "asymmetry": 0.94, "isotope": "17O", "quadrupole_coupling_size_MHz": 0.667, "highest_NQR_line_MHz": 0.178}, "O8": {"Vzz_1e21_V_per_m2": -2.57, "asymmetry": 0.45, "isotope": "17O", "quadrupole_coupling_size_MHz": 1.59, "highest_NQR_line_MHz": 0.46}, "O9": {"Vzz_1e21_V_per_m2": -3.02, "asymmetry": 0.23, "isotope": "17O", "quadrupole_coupling_size_MHz": 1.87, "highest_NQR_line_MHz": 0.554}, "O10": {"Vzz_1e21_V_per_m2": -2.84, "asymmetry": 0.23, "isotope": "17O", "quadrupole_coupling_size_MHz": 1.76, "highest_NQR_line_MHz": 0.522}, "F1": {"Vzz_1e21_V_per_m2": -8.4, "asymmetry": 0.53}, "F2": {"Vzz_1e21_V_per_m2": -6.8, "asymmetry": 0.74}}}, "ground_state": {"method": "r²SCAN+U", "program": "dft", "energy_above_hull_meV_per_atom": 18, "magnetic_order": "ferromagnetic"}, "notes_on_the_results": {"notes": ["By Löwdin's projections, V1's d orbitals hold 3.23 electrons, and dxy + dx²−y² − (dxz + dyz)/2 − dz² is −0.46, with z along the axis of Vzz; V3's d orbitals hold 3.15 electrons, and dxy + dx²−y² − (dxz + dyz)/2 − dz² is +0.52, with z along the axis of Vzz; V4's d orbitals hold 3.11 electrons, and dxy + dx²−y² − (dxz + dyz)/2 − dz² is +0.56, with z along the axis of Vzz. These counts move charge from anions to cations, so they compare only between sites with like neighbours, and to about 0.03 electron. A positive imbalance makes Vzz more positive, but uneven p orbitals, which aren't counted, often outweigh it.", "Where the asymmetry is near 1, Vzz's sign and axis say little.", "The remaining notes are on the crystal's structure and ground state.", "The crystal lies 18 meV per atom above another structure of this formula, one from the Materials Project in space group Pmn2_1.", "The electrons with a U may settle in several states, and this is the lowest that a search found in this cell."]}, "run_times": {"this_property": ["r²SCAN+U single point with electric field gradients (18 atoms, 192 k-points, spin-polarised): 40 s on 16 vCPUs (AMD EPYC).", "r²SCAN+U single point (18 atoms, 192 k-points, spin-polarised): 63 s on 16 vCPUs (Intel Xeon).", "Together these used 27 vCPU-minutes."]}}